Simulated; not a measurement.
{"series": "Knocking atoms off a rearranged form of bare monoclinic HfO₂(001), then modified (O replaced by S: 12 in the cell, or 11.4 per nm²), along the normal", "what_changes": "the kicked atoms", "about": "These values are gathered from the members' own records, and the series may have further members that aren't given here. A pair of members is compared in the methods that have both. The methods disagree on it if two put it in opposite orders, each by more than any stated margin, and it's otherwise too close to tell if one is within that margin. Signs are counted likewise. A percentage is null where the mean size is within the margin. Agreement between methods doesn't show that they're right.", "quantities": [{"quantity": "the least kick that takes it off, in eV", "methods_and_checks": ["Molecular dynamics in r²SCAN in VASP, on few k-points, with each threshold found to within 3%. Where surfaces are compared, each has one site, chosen for its few bonds to the host, and beside a foreign atom if any is. It needn't be the easiest site. A group's atoms all get the same velocity, and the threshold for a recoil of just one of them could be quite different. A sample was searched again in other functionals. Three thresholds in r²SCAN were checked against electron-beam damage. A threshold's largest part is the energy to free an atom, which was checked by 24 elements' cohesive energies, without zero-point or spin–orbit terms. In r²SCAN those are a mean of 0.36 eV (6%) off, and the differences between elements 0.51 eV (25%), of which 94% have the right sign. The three thresholds meet the marks that were set beforehand, and those differences miss theirs, of 20%. Neither check has a surface of this sort, so it's unchecked."], "members": [{"member": "Hf from atom 68, with 7 bonds to O and S", "note": "HfS₂ leaves. It probably has to squeeze past another atom.", "r²SCAN": 20.6}, {"member": "HfS from atom 68, with 8 bonds to Hf, O and S", "note": "It probably has to squeeze past another atom. After a weaker kick it comes back while moving fast sideways, and might then bounce off.", "r²SCAN": 19.0}, {"member": "S from atom 85, with 6 bonds to Hf", "r²SCAN": 9.83}]}, {"quantity": "the frozen removal energy, in eV", "methods_and_checks": ["In VASP, on few k-points. The energy to take the kicked atoms far away with every atom frozen, theirs and the slab's, as single points on the r²SCAN structure. The slab and the free atoms are each neutral, and each the lowest that a few starting spins led to. The other methods start from r²SCAN's electronic states, and only rVV10 has long-range dispersion. Nothing relaxes, so it's more than a desorption energy. It can't be measured."], "members": [{"member": "Hf from atom 68, with 7 bonds to O and S", "r²SCAN": 17.71, "r²SCAN+rVV10": 18.05, "PBEsol": 17.85, "RPBE": 15.88, "HSE06": 18.0}, {"member": "HfS from atom 68, with 8 bonds to Hf, O and S", "r²SCAN": 15.55, "r²SCAN+rVV10": 16.07, "PBEsol": 15.3, "RPBE": 13.03, "HSE06": 15.75}, {"member": "S from atom 85, with 6 bonds to Hf", "r²SCAN": 6.62, "r²SCAN+rVV10": 6.87, "PBEsol": 6.85, "RPBE": 5.63, "HSE06": 6.45}], "agreement": {"margin": 0.1, "all methods": {"on_each_member's_sign": {"agree": 3, "disagree": 0}, "on_each_pair's_order": {"agree": 3, "disagree": 0}}, "r²SCAN+rVV10 against r²SCAN": {"on_each_member's_sign": {"agree": 3, "disagree": 0}, "on_each_pair's_order": {"agree": 3, "disagree": 0}, "mean_difference": 0.37, "mean_absolute_difference_as_percent_of_the_mean_size": 2.8, "mean_absolute_difference_in_changes_between_members_as_percent_of_their_mean_size": 2.4}, "PBEsol against r²SCAN": {"on_each_member's_sign": {"agree": 3, "disagree": 0}, "on_each_pair's_order": {"agree": 3, "disagree": 0}, "mean_difference": 0.04, "mean_absolute_difference_as_percent_of_the_mean_size": 1.6, "mean_absolute_difference_in_changes_between_members_as_percent_of_their_mean_size": 4.3}, "RPBE against r²SCAN": {"on_each_member's_sign": {"agree": 3, "disagree": 0}, "on_each_pair's_order": {"agree": 3, "disagree": 0}, "mean_difference": -1.78, "mean_absolute_difference_as_percent_of_the_mean_size": 13.4, "mean_absolute_difference_in_changes_between_members_as_percent_of_their_mean_size": 13.8}, "HSE06 against r²SCAN": {"on_each_member's_sign": {"agree": 3, "disagree": 0}, "on_each_pair's_order": {"agree": 3, "disagree": 0}, "mean_difference": 0.107, "mean_absolute_difference_as_percent_of_the_mean_size": 1.7, "mean_absolute_difference_in_changes_between_members_as_percent_of_their_mean_size": 4.1}}}]}